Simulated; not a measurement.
{"formula": "Sc2ZrSi2", "space_group": "P4/mbm", "property": "plasma frequency and Fermi velocity", "method": {"name": "r²SCAN", "program": "The DFT code and BoltzTraP2 26.3.1", "known_error": "In our tests on 28 metals, its plasma frequencies missed the measured ones by 13% in the median and were mostly too high, most of all in the magnets Fe and FeSn, at 1.7 and 2.6 times the measured."}, "notes": ["BoltzTraP2 interpolated the bands from 1038 irreducible k-points. The sums over the Fermi surface are at 300 K, without spin–orbit coupling. The plasma frequency is Drude's, unscreened. All electrons are taken to have one mean free path λ, which isn't calculated. Correlations that make electrons heavier are left out.", "These are the figures of the magnetic order that is given, and can change much with that order."], "caution": "The crystal's structure or ground state is in some doubt; see the notes after the results.", "values": {"plasma_frequency_eV": 2.79, "rms_fermi_velocity_1e5_m_per_s": 2.84, "resistivity_times_mean_free_path_1e-16_ohm_m2": 19.1, "lowest_plasma_frequency_eV": 2.69, "highest_plasma_frequency_eV": 2.97, "resistivity_times_mean_free_path_along_best_axis_1e-16_ohm_m2": 16.5, "resistivity_times_mean_free_path_along_worst_axis_1e-16_ohm_m2": 20.8}, "structure": {"cell": {"a": 7.116, "c": 3.782}, "sites": [["Sc", "4g", 0.1745, 0.6745, 0], ["Zr", "2b", 0, 0, 0.5], ["Si", "4h", 0.377, 0.877, 0.5]], "relaxed_in": "r²SCAN", "starting_structure": "a calculated one from the Alexandria database"}, "ground_state": {"method": "r²SCAN", "program": "dft", "energy_above_hull_meV_per_atom": 110, "magnetic_order": "antiferromagnetic"}, "notes_on_the_results": {"notes": ["The plasma frequency is 2.69 eV in the ab plane and 2.97 along c, with a root mean square of 2.79. On their own k-mesh, these sums have 0.70 states per eV and atom at the Fermi level.", "The resistivity times λ is 20.8 × 10⁻¹⁶ Ω m² in the ab plane and 16.5 along c, with a harmonic mean of 19.1.", "The remaining notes are on the crystal's structure and ground state.", "DFT often gives a metal weak moments that the real one lacks, so this one's may not be real."]}, "run_times": {"this_property": ["r²SCAN single point with band energies, 8 runs (10 atoms, 448 k-points, spin-polarised): from 14 s (bands at 156 k-points) to 52 s (bands at 320 k-points) on 16 vCPUs, summing to 4.0 min.", "BoltzTraP2, band interpolation and Boltzmann transport, 4 runs (10 atoms, 16 bands): from 4 s (378 irreducible k-points) to 13 s (1,038 irreducible k-points) on 4 vCPUs (Intel Xeon), summing to 31 s.", "Together these used 65 vCPU-minutes."]}}